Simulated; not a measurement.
{"formula": "C12H15Cl2NO4", "space_group": "P-1", "property": "electric field gradients and quadrupole couplings", "method": {"name": "r²SCAN+rVV10", "program": "dft", "known_error": "In our tests on 74 crystals, 83 quadrupole couplings of various elements lay typically 10% from the measured ones, and within 25% four times in five, though small ones can be far off."}, "notes": ["The gradients are for atoms at rest. Vzz is the tensor's principal value of largest size. A coupling is the size of eQVzz/h, for the isotope's tabulated quadrupole moment Q (Stone, IAEA, INDC(NDS)-0833, 2021). A site's number counts its element's sites in the structure's order.", "Our tests had no ²H, and no ¹⁴N in a molecule. Where water or a CH₃, NH₃ or NH₄ group turns, a measured coupling is an average, and can be far smaller.", "The remaining notes are on the crystal's structure and ground state.", "In a crystal of molecules, the gap in r²SCAN+rVV10 was typically 35 to 45% narrower than by G₀W₀ in our tests."], "caution": "Some of these results are doubtful; see the notes after them.", "structure": {"cell": {"a": 5.202, "b": 11.025, "c": 11.399, "alpha": 87.21, "beta": 85.03, "gamma": 76.63}, "sites": [["C", "2i", 0.0062, 0.0252, 0.2119], ["C", "2i", 0.0514, 0.762, 0.3395], ["C", "2i", 0.0697, 0.6366, 0.3169], ["C", "2i", 0.1206, 0.4217, 0.6296], ["C", "2i", 0.146, 0.175, 0.5802], ["C", "2i", 0.2197, 0.944, 0.2842], ["C", "2i", 0.2796, 0.4176, 0.0599], ["C", "2i", 0.2886, 0.2739, 0.9159], ["C", "2i", 0.3213, 0.3618, 0.5499], ["C", "2i", 0.3246, 0.2396, 0.5258], ["C", "2i", 0.482, 0.3273, 0.1284], ["C", "2i", 0.5134, 0.8252, 0.0225], ["H", "2i", 0.0779, 0.411, 0.0918], ["H", "2i", 0.0854, 0.2668, 0.9457], ["H", "2i", 0.1652, 0.0782, 0.5613], ["H", "2i", 0.1878, 0.9753, 0.3752], ["H", "2i", 0.2265, 0.5894, 0.2551], ["H", "2i", 0.2988, 0.5126, 0.0715], ["H", "2i", 0.311, 0.8252, 0.0572], ["H", "2i", 0.2895, 0.1783, 0.1466], ["H", "2i", 0.3185, 0.2608, 0.8215], ["H", "2i", 0.3169, 0.6635, 0.8989], ["H", "2i", 0.4152, 0.9567, 0.2508], ["H", "2i", 0.3783, 0.8673, 0.8582], ["H", "2i", 0.4457, 0.3415, 0.2228], ["H", "2i", 0.4689, 0.4074, 0.5075], ["H", "2i", 0.4451, 0.0841, 0.9656], ["O", "2i", 0.0189, 0.1383, 0.1971], ["O", "2i", 0.1679, 0.0213, 0.8249], ["O", "2i", 0.2364, 0.8137, 0.2794], ["O", "2i", 0.3221, 0.3952, 0.937], ["N", "2i", 0.4674, 0.1975, 0.106], ["Cl", "2i", 0.1139, 0.5743, 0.664], ["Cl", "2i", 0.4353, 0.8351, 0.5791]], "relaxed_in": "r²SCAN+rVV10", "starting_structure": "a measured one from the Crystallography Open Database"}, "values": {"sites": {"C1": {"Vzz_1e21_V_per_m2": 3.8, "asymmetry": 0.19}, "C2": {"Vzz_1e21_V_per_m2": -3.42, "asymmetry": 0.04}, "C3": {"Vzz_1e21_V_per_m2": 1.31, "asymmetry": 0.06}, "C4": {"Vzz_1e21_V_per_m2": -3.47, "asymmetry": 0.63}, "C5": {"Vzz_1e21_V_per_m2": 1.31, "asymmetry": 0.3}, "C6": {"Vzz_1e21_V_per_m2": 4.46, "asymmetry": 0.17}, "C7": {"Vzz_1e21_V_per_m2": 3.68, "asymmetry": 0.32}, "C8": {"Vzz_1e21_V_per_m2": 3.77, "asymmetry": 0.4}, "C9": {"Vzz_1e21_V_per_m2": 1.35, "asymmetry": 0.35}, "C10": {"Vzz_1e21_V_per_m2": -3.56, "asymmetry": 0.7}, "C11": {"Vzz_1e21_V_per_m2": 3.48, "asymmetry": 0.16}, "C12": {"Vzz_1e21_V_per_m2": 3.48, "asymmetry": 0.15}, "H1": {"Vzz_1e21_V_per_m2": 2.59, "asymmetry": 0.07, "isotope": "2H", "quadrupole_coupling_size_MHz": 0.179, "highest_NQR_line_MHz": 0.138}, "H2": {"Vzz_1e21_V_per_m2": 2.61, "asymmetry": 0.06, "isotope": "2H", "quadrupole_coupling_size_MHz": 0.18, "highest_NQR_line_MHz": 0.138}, "H3": {"Vzz_1e21_V_per_m2": 2.94, "asymmetry": 0.1, "isotope": "2H", "quadrupole_coupling_size_MHz": 0.203, "highest_NQR_line_MHz": 0.158}, "H4": {"Vzz_1e21_V_per_m2": 2.68, "asymmetry": 0.08, "isotope": "2H", "quadrupole_coupling_size_MHz": 0.185, "highest_NQR_line_MHz": 0.143}, "H5": {"Vzz_1e21_V_per_m2": 2.91, "asymmetry": 0.08, "isotope": "2H", "quadrupole_coupling_size_MHz": 0.201, "highest_NQR_line_MHz": 0.155}, "H6": {"Vzz_1e21_V_per_m2": 2.69, "asymmetry": 0.09, "isotope": "2H", "quadrupole_coupling_size_MHz": 0.186, "highest_NQR_line_MHz": 0.144}, "H7": {"Vzz_1e21_V_per_m2": 2.66, "asymmetry": 0.07, "isotope": "2H", "quadrupole_coupling_size_MHz": 0.184, "highest_NQR_line_MHz": 0.141}, "H8": {"Vzz_1e21_V_per_m2": 1.88, "asymmetry": 0.05, "isotope": "2H", "quadrupole_coupling_size_MHz": 0.13, "highest_NQR_line_MHz": 0.099}, "H9": {"Vzz_1e21_V_per_m2": 2.74, "asymmetry": 0.07, "isotope": "2H", "quadrupole_coupling_size_MHz": 0.189, "highest_NQR_line_MHz": 0.145}, "H10": {"Vzz_1e21_V_per_m2": 2.73, "asymmetry": 0.06, "isotope": "2H", "quadrupole_coupling_size_MHz": 0.189, "highest_NQR_line_MHz": 0.145}, "H11": {"Vzz_1e21_V_per_m2": 2.58, "asymmetry": 0.1, "isotope": "2H", "quadrupole_coupling_size_MHz": 0.178, "highest_NQR_line_MHz": 0.138}, "H12": {"Vzz_1e21_V_per_m2": 2.47, "asymmetry": 0.05, "isotope": "2H", "quadrupole_coupling_size_MHz": 0.171, "highest_NQR_line_MHz": 0.13}, "H13": {"Vzz_1e21_V_per_m2": 2.71, "asymmetry": 0.07, "isotope": "2H", "quadrupole_coupling_size_MHz": 0.187, "highest_NQR_line_MHz": 0.143}, "H14": {"Vzz_1e21_V_per_m2": 2.93, "asymmetry": 0.1, "isotope": "2H", "quadrupole_coupling_size_MHz": 0.203, "highest_NQR_line_MHz": 0.157}, "H15": {"Vzz_1e21_V_per_m2": 2.75, "asymmetry": 0.07, "isotope": "2H", "quadrupole_coupling_size_MHz": 0.19, "highest_NQR_line_MHz": 0.146}, "O1": {"Vzz_1e21_V_per_m2": -12.2, "asymmetry": 0.65, "isotope": "17O", "quadrupole_coupling_size_MHz": 7.54, "highest_NQR_line_MHz": 2.11}, "O2": {"Vzz_1e21_V_per_m2": -12.6, "asymmetry": 0.39, "isotope": "17O", "quadrupole_coupling_size_MHz": 7.8, "highest_NQR_line_MHz": 2.27}, "O3": {"Vzz_1e21_V_per_m2": 17.7, "asymmetry": 0.63, "isotope": "17O", "quadrupole_coupling_size_MHz": 10.9, "highest_NQR_line_MHz": 3.08}, "O4": {"Vzz_1e21_V_per_m2": -18.9, "asymmetry": 0.85, "isotope": "17O", "quadrupole_coupling_size_MHz": 11.7, "highest_NQR_line_MHz": 3.16}, "N": {"Vzz_1e21_V_per_m2": -3.14, "asymmetry": 0.82, "isotope": "14N", "quadrupole_coupling_size_MHz": 1.55, "highest_NQR_line_MHz": 1.48}, "Cl1": {"Vzz_1e21_V_per_m2": 35.4, "asymmetry": 0.08, "Vzz_axis": "towards a neighbouring C", "isotope": "35Cl", "quadrupole_coupling_size_MHz": 69.9, "highest_NQR_line_MHz": 35.0}, "Cl2": {"Vzz_1e21_V_per_m2": 34.7, "asymmetry": 0.16, "Vzz_axis": "towards a neighbouring C", "isotope": "35Cl", "quadrupole_coupling_size_MHz": 68.5, "highest_NQR_line_MHz": 34.4}}}, "ground_state": {"method": "r²SCAN+rVV10", "program": "dft", "energy_above_hull_meV_per_atom": 254, "magnetic_order": "none"}, "notes_on_the_results": {"notes": ["By Löwdin's projections, Cl1's p orbital along the axis of Vzz holds 1.27 electrons, and the two across it 1.93 each on average; Cl2's p orbital along the axis of Vzz holds 1.28 electrons, and the two across it 1.94 each on average. These counts move charge from anions to cations, so they compare only between sites with like neighbours, and to about 0.03 electron. In our tests such counts followed large changes of a gradient, but not always those of about 10%.", "Where the asymmetry is near 1, Vzz's sign and axis say little.", "The remaining notes are on the crystal's structure and ground state.", "Its volume ends 6% smaller than in the measured structure from which it began. The calculation leaves out thermal and zero-point expansion."]}, "run_times": {"this_property": ["r²SCAN+rVV10 single point with electric field gradients (68 atoms, 72 k-points): 25 s on 16 vCPUs (AMD EPYC).", "r²SCAN+rVV10 single point (68 atoms, 72 k-points): 37 s on 16 vCPUs (AMD EPYC).", "Together these used 17 vCPU-minutes."]}}